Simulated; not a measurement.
{"material": "amorphous GaYO₃ on 4H-SiC", "family": "amorphous insulators on GaN and silicon carbide", "design": {"channel": "4H-SiC", "host": "Y", "guest": "Ga", "share": 0.5, "nitrogen": 0}, "what": "one periodic stack of amorphous GaYO₃ and 4H-SiC(0001), with two interfaces", "formula": "Ga20Y20C120H24O72Si120", "method": "Quenched from the melt with the learned potential PET-MAD, and partly relaxed in r²SCAN with the channel's inner planes held. The barriers use this stack's line-up, HSE06 edges for the channel, and dielectric-dependent PBE0 edges for the vibrating glass. The channel is two mirrored halves, whose backs are capped with hydrogen and face each other across a gap.", "check_against_measurements": {"summary": "Barriers for holes were compared with 18 photoemission values from three groups, mostly of simple oxides on GaN. A change of insulator within one group's values was 0.63 eV off, against 1.03 eV for predicting no change, but among the metal oxides alone it was hardly better than predicting no change. Barriers for electrons failed the same check (1.6 eV off, no better than no change), and oxynitrides, the interface's own dipole and the other properties are unchecked.", "properties": {"barrier for holes": {"bar": "missed, with an error in a change of 0.63 eV, where 0.5 was allowed and predicting no change gives 1.03", "least_change_taken_as_resolved": "0.65 eV"}}, "failed": {"barrier for electrons": "an error in a change of 1.63 eV, against a bar of 0.50 and 1.60 for predicting no change"}}, "known_limit": "Against 12 measured cases on GaN and SiC, ten of this method's conduction edges were within about 0.8 eV, as often high as low. MgO's was about 3 eV too low, and that of an oxide of Al and Ti 1.5 eV too high. So a change in the barrier for electrons between insulators was no better than predicting none.", "caveats": ["By our own rule, a cell is partly crystallised if its cations' strongest Bragg peak is over half a perfect crystal's. Glassy ones have 0.15 to 0.4 of it, and some lie between.", "The hybrid's gaps of these glasses can miss those of real films by about 2 eV either way. Silica's is 9.9 eV against a measured 8.9 (Afanas'ev and Stesmans, 2000), and MgO's barriers on GaN are 2.3 eV for holes and 0.1 for electrons, against a measured 1.2 and 2.8 (Supardan and colleagues, 2019)."], "quench_ps": 13.8, "partly_crystallised": false, "strongest_bragg_peak_of_the_cations": 0.288, "barriers_ev": {"electrons": -0.503, "holes": 2.788}, "r2scan_gap_at_one_k_point_ev": 2.071, "largest_force_left_ev_angstrom": 0.053, "structure_from_learned_potential": {"lattice_angstrom": [[9.228, 5.328, 0.0], [-9.228, 5.328, 0.0], [0.0, 0.0, 44.8]], "sites_fractional": [["Si", 0.0004, 0.501, 0.6129], ["Si", 0.1647, 0.834, 0.6135], ["Si", 0.999, 0.0014, 0.6128], ["Si", 0.1629, 0.334, 0.6119], ["Si", 0.3345, 0.6706, 0.6102], ["Si", 0.3351, 0.1646, 0.6132], ["Si", 0.4943, 0.4988, 0.6109], ["Si", 0.6708, 0.8354, 0.6099], ["Si", 0.5019, 0.9986, 0.6106], ["Si", 0.6667, 0.335, 0.6119], ["Si", 0.8311, 0.6664, 0.6129], ["Si", 0.8331, 0.1676, 0.6117], ["C", 0.1666, 0.6691, 0.5981], ["C", 0.3331, 0.9988, 0.5982], ["C", 0.1684, 0.1677, 0.5995], ["C", 0.3298, 0.5001, 0.5973], ["C", 0.5025, 0.8344, 0.5969], ["C", 0.4986, 0.3331, 0.5982], ["C", 0.6646, 0.6641, 0.5977], ["C", 0.8355, 0.0022, 0.5969], ["C", 0.6659, 0.1684, 0.5977], ["C", 0.8325, 0.501, 0.5986], ["C", 0.9979, 0.8333, 0.5987], ["C", 0.9995, 0.3345, 0.5975], ["Si", 0.1663, 0.6672, 0.5559], ["Si", 0.3329, 0.9996, 0.5559], ["Si", 0.1669, 0.1666, 0.5562], ["Si", 0.3322, 0.4997, 0.5552], ["Si", 0.5004, 0.8337, 0.555], ["Si", 0.4996, 0.3329, 0.5557], ["Si", 0.6666, 0.666, 0.5554], ["Si", 0.8342, 0.0006, 0.5553], ["Si", 0.6666, 0.1673, 0.5555], ["Si", 0.8332, 0.5003, 0.556], ["Si", 0.9994, 0.8331, 0.5562], ["Si", 0.0, 0.3337, 0.5557], ["C", 0.1667, 0.5, 0.5416], ["C", 0.3333, 0.8333, 0.5416], ["C", 0.1667, 1.0, 0.5416], ["C", 0.3333, 0.3333, 0.5416], ["C", 0.5, 0.6667, 0.5416], ["C", 0.5, 0.1667, 0.5416], ["C", 0.6667, 0.5, 0.5416], ["C", 0.8333, 0.8333, 0.5416], ["C", 0.6667, 1.0, 0.5416], ["C", 0.8333, 0.3333, 0.5416], ["C", 0.0, 0.6667, 0.5416], ["C", 0.0, 0.1667, 0.5416], ["Si", 0.1667, 0.5, 0.4993], ["Si", 0.3333, 0.8333, 0.4993], ["Si", 0.1667, 1.0, 0.4993], ["Si", 0.3333, 0.3333, 0.4993], ["Si", 0.5, 0.6667, 0.4993], ["Si", 0.5, 0.1667, 0.4993], ["Si", 0.6667, 0.5, 0.4993], ["Si", 0.8333, 0.8333, 0.4993], ["Si", 0.6667, 1.0, 0.4993], ["Si", 0.8333, 0.3333, 0.4993], ["Si", 0.0, 0.6667, 0.4993], ["Si", 0.0, 0.1667, 0.4993], ["C", 0.1667, 0.6667, 0.4852], ["C", 0.3333, 0.0, 0.4852], ["C", 0.1667, 0.1667, 0.4852], ["C", 0.3333, 0.5, 0.4852], ["C", 0.5, 0.8333, 0.4852], ["C", 0.5, 0.3333, 0.4852], ["C", 0.6667, 0.6667, 0.4852], ["C", 0.8333, 0.0, 0.4852], ["C", 0.6667, 0.1667, 0.4852], ["C", 0.8333, 0.5, 0.4852], ["C", 0.0, 0.8333, 0.4852], ["C", 0.0, 0.3333, 0.4852], ["Si", 0.1667, 0.6667, 0.4431], ["Si", 0.3333, 0.0, 0.4431], ["Si", 0.1667, 0.1667, 0.4431], ["Si", 0.3333, 0.5, 0.4431], ["Si", 0.5, 0.8333, 0.4431], ["Si", 0.5, 0.3333, 0.4431], ["Si", 0.6667, 0.6667, 0.4431], ["Si", 0.8333, 0.0, 0.4431], ["Si", 0.6667, 0.1667, 0.4431], ["Si", 0.8333, 0.5, 0.4431], ["Si", 0.0, 0.8333, 0.4431], ["Si", 0.0, 0.3333, 0.4431], ["C", 1.0, 0.5, 0.4292], ["C", 0.1667, 0.8333, 0.4292], ["C", 0.0, 0.0, 0.4292], ["C", 0.1667, 0.3333, 0.4292], ["C", 0.3333, 0.6667, 0.4292], ["C", 0.3333, 0.1667, 0.4292], ["C", 0.5, 0.5, 0.4292], ["C", 0.6667, 0.8333, 0.4292], ["C", 0.5, 1.0, 0.4292], ["C", 0.6667, 0.3333, 0.4292], ["C", 0.8333, 0.6667, 0.4292], ["C", 0.8333, 0.1667, 0.4292], ["Si", 1.0, 0.5, 0.3869], ["Si", 0.1667, 0.8333, 0.3869], ["Si", 0.0, 0.0, 0.3869], ["Si", 0.1667, 0.3333, 0.3869], ["Si", 0.3333, 0.6667, 0.3869], ["Si", 0.3333, 0.1667, 0.3869], ["Si", 0.5, 0.5, 0.3869], ["Si", 0.6667, 0.8333, 0.3869], ["Si", 0.5, 1.0, 0.3869], ["Si", 0.6667, 0.3333, 0.3869], ["Si", 0.8333, 0.6667, 0.3869], ["Si", 0.8333, 0.1667, 0.3869], ["C", 0.1667, 0.6667, 0.3728], ["C", 0.3333, 0.0, 0.3728], ["C", 0.1667, 0.1667, 0.3728], ["C", 0.3333, 0.5, 0.3728], ["C", 0.5, 0.8333, 0.3728], ["C", 0.5, 0.3333, 0.3728], ["C", 0.6667, 0.6667, 0.3728], ["C", 0.8333, 0.0, 0.3728], ["C", 0.6667, 0.1667, 0.3728], ["C", 0.8333, 0.5, 0.3728], ["C", 0.0, 0.8333, 0.3728], ["C", 0.0, 0.3333, 0.3728], ["H", 0.1667, 0.6667, 0.3489], ["H", 0.3333, 0.0, 0.3489], ["H", 0.1667, 0.1667, 0.3489], ["H", 0.3333, 0.5, 0.3489], ["H", 0.5, 0.8333, 0.3489], ["H", 0.5, 0.3333, 0.3489], ["H", 0.6667, 0.6667, 0.3489], ["H", 0.8333, 0.0, 0.3489], ["H", 0.6667, 0.1667, 0.3489], ["H", 0.8333, 0.5, 0.3489], ["H", 0.0, 0.8333, 0.3489], ["H", 0.0, 0.3333, 0.3489], ["Si", 0.9989, 0.506, 0.9997], ["Si", 0.1689, 0.8373, 0.9968], ["Si", 0.0006, 0.0032, 0.9989], ["Si", 0.1656, 0.3352, 0.9996], ["Si", 0.3314, 0.667, 0.9987], ["Si", 0.3355, 0.1673, 0.9983], ["Si", 0.494, 0.4974, 0.0024], ["Si", 0.6642, 0.8312, 0.0002], ["Si", 0.5043, 0.0008, 0.9996], ["Si", 0.6667, 0.3341, 0.001], ["Si", 0.8299, 0.6669, 0.9994], ["Si", 0.8334, 0.1694, 0.9996], ["C", 0.1678, 0.6717, 0.013], ["C", 0.3349, 0.0012, 0.0124], ["C", 0.1689, 0.1689, 0.013], ["C", 0.3294, 0.5009, 0.0145], ["C", 0.4989, 0.8323, 0.0137], ["C", 0.4977, 0.3319, 0.0143], ["C", 0.6645, 0.6656, 0.0142], ["C", 0.8319, 0.0004, 0.0133], ["C", 0.6674, 0.1673, 0.0144], ["C", 0.8319, 0.503, 0.0142], ["C", 0.0001, 0.8337, 0.0124], ["C", 0.9997, 0.3362, 0.0135], ["Si", 0.1671, 0.6682, 0.0555], ["Si", 0.3332, 1.0, 0.0553], ["Si", 0.1673, 0.1671, 0.0556], ["Si", 0.332, 0.5002, 0.0564], ["Si", 0.4996, 0.833, 0.0559], ["Si", 0.499, 0.3323, 0.0563], ["Si", 0.6668, 0.6667, 0.0564], ["Si", 0.8331, 0.0001, 0.0557], ["Si", 0.6669, 0.1665, 0.0562], ["Si", 0.8333, 0.5009, 0.0562], ["Si", 0.0004, 0.8331, 0.0553], ["Si", 1.0, 0.3338, 0.0558], ["C", 0.1667, 0.5, 0.0701], ["C", 0.3333, 0.8333, 0.0701], ["C", 0.1667, 1.0, 0.0701], ["C", 0.3333, 0.3333, 0.0701], ["C", 0.5, 0.6667, 0.0701], ["C", 0.5, 0.1667, 0.0701], ["C", 0.6667, 0.5, 0.0701], ["C", 0.8333, 0.8333, 0.0701], ["C", 0.6667, 1.0, 0.0701], ["C", 0.8333, 0.3333, 0.0701], ["C", 0.0, 0.6667, 0.0701], ["C", 0.0, 0.1667, 0.0701], ["Si", 0.1667, 0.5, 0.1124], ["Si", 0.3333, 0.8333, 0.1124], ["Si", 0.1667, 1.0, 0.1124], ["Si", 0.3333, 0.3333, 0.1124], ["Si", 0.5, 0.6667, 0.1124], ["Si", 0.5, 0.1667, 0.1124], ["Si", 0.6667, 0.5, 0.1124], ["Si", 0.8333, 0.8333, 0.1124], ["Si", 0.6667, 1.0, 0.1124], ["Si", 0.8333, 0.3333, 0.1124], ["Si", 0.0, 0.6667, 0.1124], ["Si", 0.0, 0.1667, 0.1124], ["C", 0.1667, 0.6667, 0.1265], ["C", 0.3333, 0.0, 0.1265], ["C", 0.1667, 0.1667, 0.1265], ["C", 0.3333, 0.5, 0.1265], ["C", 0.5, 0.8333, 0.1265], ["C", 0.5, 0.3333, 0.1265], ["C", 0.6667, 0.6667, 0.1265], ["C", 0.8333, 0.0, 0.1265], ["C", 0.6667, 0.1667, 0.1265], ["C", 0.8333, 0.5, 0.1265], ["C", 0.0, 0.8333, 0.1265], ["C", 0.0, 0.3333, 0.1265], ["Si", 0.1667, 0.6667, 0.1686], ["Si", 0.3333, 0.0, 0.1686], ["Si", 0.1667, 0.1667, 0.1686], ["Si", 0.3333, 0.5, 0.1686], ["Si", 0.5, 0.8333, 0.1686], ["Si", 0.5, 0.3333, 0.1686], ["Si", 0.6667, 0.6667, 0.1686], ["Si", 0.8333, 0.0, 0.1686], ["Si", 0.6667, 0.1667, 0.1686], ["Si", 0.8333, 0.5, 0.1686], ["Si", 0.0, 0.8333, 0.1686], ["Si", 0.0, 0.3333, 0.1686], ["C", 1.0, 0.5, 0.1825], ["C", 0.1667, 0.8333, 0.1825], ["C", 0.0, 0.0, 0.1825], ["C", 0.1667, 0.3333, 0.1825], ["C", 0.3333, 0.6667, 0.1825], ["C", 0.3333, 0.1667, 0.1825], ["C", 0.5, 0.5, 0.1825], ["C", 0.6667, 0.8333, 0.1825], ["C", 0.5, 1.0, 0.1825], ["C", 0.6667, 0.3333, 0.1825], ["C", 0.8333, 0.6667, 0.1825], ["C", 0.8333, 0.1667, 0.1825], ["Si", 1.0, 0.5, 0.2248], ["Si", 0.1667, 0.8333, 0.2248], ["Si", 0.0, 0.0, 0.2248], ["Si", 0.1667, 0.3333, 0.2248], ["Si", 0.3333, 0.6667, 0.2248], ["Si", 0.3333, 0.1667, 0.2248], ["Si", 0.5, 0.5, 0.2248], ["Si", 0.6667, 0.8333, 0.2248], ["Si", 0.5, 1.0, 0.2248], ["Si", 0.6667, 0.3333, 0.2248], ["Si", 0.8333, 0.6667, 0.2248], ["Si", 0.8333, 0.1667, 0.2248], ["C", 0.1667, 0.6667, 0.2389], ["C", 0.3333, 0.0, 0.2389], ["C", 0.1667, 0.1667, 0.2389], ["C", 0.3333, 0.5, 0.2389], ["C", 0.5, 0.8333, 0.2389], ["C", 0.5, 0.3333, 0.2389], ["C", 0.6667, 0.6667, 0.2389], ["C", 0.8333, 0.0, 0.2389], ["C", 0.6667, 0.1667, 0.2389], ["C", 0.8333, 0.5, 0.2389], ["C", 0.0, 0.8333, 0.2389], ["C", 0.0, 0.3333, 0.2389], ["H", 0.1667, 0.6667, 0.2628], ["H", 0.3333, 0.0, 0.2628], ["H", 0.1667, 0.1667, 0.2628], ["H", 0.3333, 0.5, 0.2628], ["H", 0.5, 0.8333, 0.2628], ["H", 0.5, 0.3333, 0.2628], ["H", 0.6667, 0.6667, 0.2628], ["H", 0.8333, 0.0, 0.2628], ["H", 0.6667, 0.1667, 0.2628], ["H", 0.8333, 0.5, 0.2628], ["H", 0.0, 0.8333, 0.2628], ["H", 0.0, 0.3333, 0.2628], ["O", 0.3511, 0.6758, 0.647], ["Y", 0.3049, 0.4277, 0.7986], ["O", 0.8339, 0.1692, 0.6472], ["Y", 0.5305, 0.8324, 0.6801], ["O", 0.2599, 0.7208, 0.8566], ["Ga", 0.3178, 0.5049, 0.6656], ["O", 0.8829, 0.1902, 0.903], ["O", 0.47, 0.1066, 0.7045], ["O", 0.5163, 0.9975, 0.9631], ["O", 0.6019, 0.4756, 0.9178], ["O", 0.1857, 0.4025, 0.7567], ["O", 0.2094, 0.8041, 0.7102], ["Y", 0.6337, 0.5008, 0.6819], ["O", 0.3428, 0.271, 0.7687], ["O", 0.1594, 0.8384, 0.6498], ["O", 0.1377, 0.1547, 0.9047], ["Y", 0.9448, 0.4351, 0.8035], ["Y", 0.0162, 0.6544, 0.6837], ["O", 0.7761, 0.3473, 0.7652], ["O", 0.475, 0.4397, 0.7229], ["O", 0.1758, 0.8545, 0.9594], ["Y", 0.8589, 0.8771, 0.7377], ["O", 0.8152, 0.9819, 0.699], ["O", 0.4908, 0.1076, 0.7763], ["O", 0.1586, 0.1767, 0.7081], ["Y", 0.8341, 0.0184, 0.8218], ["O", 0.7959, 0.1999, 0.8164], ["O", 0.2807, 0.1965, 0.8274], ["Ga", 0.865, 0.564, 0.8771], ["O", 0.0072, 0.7442, 0.8863], ["O", 0.4206, 0.6392, 0.7725], ["O", 0.1328, 0.4221, 0.8281], ["O", 0.6539, 0.3329, 0.6494], ["Y", 0.613, 0.0701, 0.739], ["Y", 0.2666, 0.0612, 0.7884], ["Ga", 0.8635, 0.395, 0.7278], ["O", 0.345, 0.1704, 0.9605], ["O", 0.4823, 0.4952, 0.9658], ["O", 0.8206, 0.6665, 0.6502], ["Y", 0.0059, 0.3694, 0.9348], ["O", 0.8258, 0.8967, 0.9115], ["Ga", 0.5208, 0.1566, 0.6663], ["Y", 0.3761, 0.0062, 0.9287], ["O", 0.6551, 0.8152, 0.963], ["O", 0.446, 0.8576, 0.9071], ["O", 0.002, 0.508, 0.6485], ["O", 0.4736, 0.4914, 0.648], ["Y", 0.5051, 0.8177, 0.8578], ["O", 0.4191, 0.5763, 0.8537], ["Ga", 0.6341, 0.6405, 0.9444], ["Y", 0.3214, 0.3228, 0.9327], ["Y", 0.6275, 0.4418, 0.7611], ["O", 0.792, 0.2155, 0.7116], ["O", 0.8357, 0.1733, 0.9628], ["Y", 0.6915, 0.9992, 0.9315], ["O", 0.6818, 0.7769, 0.8201], ["O", 0.3567, 0.592, 0.702], ["O", 0.209, 0.507, 0.9034], ["Ga", 0.4744, 0.3033, 0.8399], ["O", 0.4041, 0.3232, 0.8772], ["O", 0.8886, 0.4584, 0.848], ["O", 0.1642, 0.3443, 0.6495], ["O", 0.6648, 0.3311, 0.9655], ["Ga", 0.9403, 0.0621, 0.8906], ["O", 0.5559, 0.1902, 0.8405], ["O", 0.5132, 0.8366, 0.7297], ["O", 0.6521, 0.706, 0.6966], ["O", 0.7549, 0.9731, 0.7707], ["O", 0.9965, 0.0041, 0.6495], ["Ga", 0.3602, 0.6735, 0.9235], ["O", 0.5354, 0.9098, 0.8116], ["Ga", 0.2064, 0.1313, 0.8672], ["O", 0.1424, 0.87, 0.8216], ["O", 0.5107, 0.996, 0.6477], ["Ga", 0.2213, 0.5307, 0.8614], ["Ga", 0.0253, 0.754, 0.7902], ["O", 0.0462, 0.9123, 0.7684], ["Y", 0.2353, 0.6477, 0.7393], ["O", 0.9941, 0.5145, 0.964], ["Ga", 0.1664, 0.8257, 0.8605], ["Ga", 0.8377, 0.8537, 0.6718], ["Y", 0.9646, 0.2044, 0.6851], ["Ga", 0.5913, 0.8005, 0.7842], ["O", 0.8443, 0.4302, 0.906], ["O", 0.5412, 0.4472, 0.8099], ["O", 0.6732, 0.6779, 0.7579], ["Y", 0.9861, 0.8486, 0.9331], ["O", 0.8375, 0.6059, 0.7984], ["O", 0.1683, 0.3399, 0.9624], ["O", 0.7798, 0.5039, 0.7156], ["O", 0.26, 0.9981, 0.882], ["O", 0.968, 0.8364, 0.6989], ["Y", 0.7532, 0.2343, 0.8698], ["Ga", 0.2711, 0.3166, 0.7346], ["Ga", 0.5271, 0.5277, 0.8825], ["O", 0.3504, 0.1548, 0.6501], ["O", 0.5922, 0.1688, 0.9092], ["Ga", 0.5961, 0.1056, 0.8084], ["O", 0.3246, 0.6615, 0.9624], ["O", 0.7001, 0.5704, 0.862], ["Y", 0.2052, 0.9972, 0.6893], ["O", 0.0106, 0.0581, 0.8527], ["O", 0.0447, 0.4936, 0.7125], ["O", 0.7161, 0.007, 0.8631], ["O", 0.0934, 0.6364, 0.7773], ["Ga", 0.5193, 0.6414, 0.7302], ["O", 0.0046, 0.007, 0.9631], ["Ga", 0.7059, 0.6203, 0.8222], ["O", 0.6811, 0.8372, 0.6461], ["O", 0.5183, 0.6504, 0.9118], ["O", 0.8144, 0.6723, 0.9614], ["Ga", 0.6712, 0.3519, 0.9268]]}, "structure_after_r2scan": {"lattice_angstrom": [[9.228, 5.328, 0.0], [-9.228, 5.328, 0.0], [0.0, 0.0, 44.8]], "sites_fractional": [["Si", 0.0008, 0.4995, 0.613], ["Si", 0.165, 0.8327, 0.6133], ["Si", 0.9991, 0.0002, 0.6129], ["Si", 0.1632, 0.3322, 0.6119], ["Si", 0.3338, 0.6685, 0.6102], ["Si", 0.336, 0.1636, 0.6133], ["Si", 0.4952, 0.4978, 0.6109], ["Si", 0.6708, 0.8344, 0.6102], ["Si", 0.5012, 0.9968, 0.6105], ["Si", 0.6673, 0.3339, 0.6117], ["Si", 0.8315, 0.6653, 0.6128], ["Si", 0.833, 0.1662, 0.6121], ["C", 0.1667, 0.6678, 0.5981], ["C", 0.3332, 0.9978, 0.5982], ["C", 0.1687, 0.1664, 0.5997], ["C", 0.3302, 0.4988, 0.5974], ["C", 0.5021, 0.8327, 0.5971], ["C", 0.4992, 0.3324, 0.5983], ["C", 0.6649, 0.6637, 0.5979], ["C", 0.8354, 0.0011, 0.5972], ["C", 0.666, 0.167, 0.5979], ["C", 0.8332, 0.5, 0.5987], ["C", 0.9982, 0.8326, 0.5988], ["C", 0.9994, 0.3329, 0.5978], ["Si", 0.1664, 0.6669, 0.5559], ["Si", 0.3329, 0.9994, 0.5559], ["Si", 0.167, 0.1663, 0.5563], ["Si", 0.3322, 0.4994, 0.5553], ["Si", 0.5004, 0.8334, 0.5551], ["Si", 0.4996, 0.3328, 0.5557], ["Si", 0.6666, 0.6659, 0.5555], ["Si", 0.8342, 0.0004, 0.5555], ["Si", 0.6667, 0.167, 0.5556], ["Si", 0.8333, 0.5, 0.556], ["Si", 0.9993, 0.8329, 0.5562], ["Si", 1.0, 0.3333, 0.5558], ["C", 0.1667, 0.5, 0.5416], ["C", 0.3333, 0.8333, 0.5416], ["C", 0.1667, 1.0, 0.5416], ["C", 0.3333, 0.3333, 0.5416], ["C", 0.5, 0.6667, 0.5416], ["C", 0.5, 0.1667, 0.5416], ["C", 0.6667, 0.5, 0.5416], ["C", 0.8333, 0.8333, 0.5416], ["C", 0.6667, 1.0, 0.5416], ["C", 0.8333, 0.3333, 0.5416], ["C", 0.0, 0.6667, 0.5416], ["C", 0.0, 0.1667, 0.5416], ["Si", 0.1667, 0.5, 0.4993], ["Si", 0.3333, 0.8333, 0.4993], ["Si", 0.1667, 1.0, 0.4993], ["Si", 0.3333, 0.3333, 0.4993], ["Si", 0.5, 0.6667, 0.4993], ["Si", 0.5, 0.1667, 0.4993], ["Si", 0.6667, 0.5, 0.4993], ["Si", 0.8333, 0.8333, 0.4993], ["Si", 0.6667, 1.0, 0.4993], ["Si", 0.8333, 0.3333, 0.4993], ["Si", 0.0, 0.6667, 0.4993], ["Si", 0.0, 0.1667, 0.4993], ["C", 0.1667, 0.6667, 0.4852], ["C", 0.3333, 0.0, 0.4852], ["C", 0.1667, 0.1667, 0.4852], ["C", 0.3333, 0.5, 0.4852], ["C", 0.5, 0.8333, 0.4852], ["C", 0.5, 0.3333, 0.4852], ["C", 0.6667, 0.6667, 0.4852], ["C", 0.8333, 0.0, 0.4852], ["C", 0.6667, 0.1667, 0.4852], ["C", 0.8333, 0.5, 0.4852], ["C", 0.0, 0.8333, 0.4852], ["C", 0.0, 0.3333, 0.4852], ["Si", 0.1667, 0.6667, 0.4431], ["Si", 0.3333, 0.0, 0.4431], ["Si", 0.1667, 0.1667, 0.4431], ["Si", 0.3333, 0.5, 0.4431], ["Si", 0.5, 0.8333, 0.4431], ["Si", 0.5, 0.3333, 0.4431], ["Si", 0.6667, 0.6667, 0.4431], ["Si", 0.8333, 0.0, 0.4431], ["Si", 0.6667, 0.1667, 0.4431], ["Si", 0.8333, 0.5, 0.4431], ["Si", 0.0, 0.8333, 0.4431], ["Si", 0.0, 0.3333, 0.4431], ["C", 1.0, 0.5, 0.4292], ["C", 0.1667, 0.8333, 0.4292], ["C", 0.0, 0.0, 0.4292], ["C", 0.1667, 0.3333, 0.4292], ["C", 0.3333, 0.6667, 0.4292], ["C", 0.3333, 0.1667, 0.4292], ["C", 0.5, 0.5, 0.4292], ["C", 0.6667, 0.8333, 0.4292], ["C", 0.5, 1.0, 0.4292], ["C", 0.6667, 0.3333, 0.4292], ["C", 0.8333, 0.6667, 0.4292], ["C", 0.8333, 0.1667, 0.4292], ["Si", 1.0, 0.5, 0.3869], ["Si", 0.1667, 0.8333, 0.3869], ["Si", 0.0, 0.0, 0.3869], ["Si", 0.1667, 0.3333, 0.3869], ["Si", 0.3333, 0.6667, 0.3869], ["Si", 0.3333, 0.1667, 0.3869], ["Si", 0.5, 0.5, 0.3869], ["Si", 0.6667, 0.8333, 0.3869], ["Si", 0.5, 1.0, 0.3869], ["Si", 0.6667, 0.3333, 0.3869], ["Si", 0.8333, 0.6667, 0.3869], ["Si", 0.8333, 0.1667, 0.3869], ["C", 0.1667, 0.6667, 0.3728], ["C", 0.3333, 0.0, 0.3728], ["C", 0.1667, 0.1667, 0.3728], ["C", 0.3333, 0.5, 0.3728], ["C", 0.5, 0.8333, 0.3728], ["C", 0.5, 0.3333, 0.3728], ["C", 0.6667, 0.6667, 0.3728], ["C", 0.8333, 0.0, 0.3728], ["C", 0.6667, 0.1667, 0.3728], ["C", 0.8333, 0.5, 0.3728], ["C", 0.0, 0.8333, 0.3728], ["C", 0.0, 0.3333, 0.3728], ["H", 0.1667, 0.6667, 0.3489], ["H", 0.3333, 0.0, 0.3489], ["H", 0.1667, 0.1667, 0.3489], ["H", 0.3333, 0.5, 0.3489], ["H", 0.5, 0.8333, 0.3489], ["H", 0.5, 0.3333, 0.3489], ["H", 0.6667, 0.6667, 0.3489], ["H", 0.8333, 0.0, 0.3489], ["H", 0.6667, 0.1667, 0.3489], ["H", 0.8333, 0.5, 0.3489], ["H", 0.0, 0.8333, 0.3489], ["H", 0.0, 0.3333, 0.3489], ["Si", 0.9991, 0.5049, 0.9999], ["Si", 0.1696, 0.8363, 0.9973], ["Si", 0.0006, 0.0019, 0.9991], ["Si", 0.1664, 0.3339, 0.0], ["Si", 0.3316, 0.6659, 0.9989], ["Si", 0.3361, 0.1665, 0.9987], ["Si", 0.4947, 0.4973, 0.0024], ["Si", 0.6642, 0.8303, 0.0003], ["Si", 0.5047, 0.0002, 0.9999], ["Si", 0.667, 0.3336, 0.0011], ["Si", 0.8302, 0.666, 0.9997], ["Si", 0.8338, 0.1689, 0.9998], ["C", 0.168, 0.6704, 0.013], ["C", 0.3356, 0.0005, 0.0126], ["C", 0.1689, 0.1676, 0.0131], ["C", 0.3302, 0.5002, 0.0145], ["C", 0.499, 0.8314, 0.0138], ["C", 0.4986, 0.332, 0.0143], ["C", 0.6648, 0.665, 0.0143], ["C", 0.8321, 0.9996, 0.0133], ["C", 0.6678, 0.1671, 0.0145], ["C", 0.8323, 0.5022, 0.0143], ["C", 0.0003, 0.8329, 0.0125], ["C", 0.0004, 0.3356, 0.0135], ["Si", 0.1671, 0.6679, 0.0555], ["Si", 0.3335, 0.9999, 0.0555], ["Si", 0.1674, 0.1669, 0.0557], ["Si", 0.3321, 0.5, 0.0564], ["Si", 0.4996, 0.8327, 0.056], ["Si", 0.4992, 0.3324, 0.0563], ["Si", 0.6666, 0.6664, 0.0564], ["Si", 0.8329, 0.9999, 0.0558], ["Si", 0.6669, 0.1664, 0.0563], ["Si", 0.8333, 0.5008, 0.0562], ["Si", 0.0003, 0.8327, 0.0554], ["Si", 0.0001, 0.3337, 0.0559], ["C", 0.1667, 0.5, 0.0701], ["C", 0.3333, 0.8333, 0.0701], ["C", 0.1667, 1.0, 0.0701], ["C", 0.3333, 0.3333, 0.0701], ["C", 0.5, 0.6667, 0.0701], ["C", 0.5, 0.1667, 0.0701], ["C", 0.6667, 0.5, 0.0701], ["C", 0.8333, 0.8333, 0.0701], ["C", 0.6667, 1.0, 0.0701], ["C", 0.8333, 0.3333, 0.0701], ["C", 0.0, 0.6667, 0.0701], ["C", 0.0, 0.1667, 0.0701], ["Si", 0.1667, 0.5, 0.1124], ["Si", 0.3333, 0.8333, 0.1124], ["Si", 0.1667, 1.0, 0.1124], ["Si", 0.3333, 0.3333, 0.1124], ["Si", 0.5, 0.6667, 0.1124], ["Si", 0.5, 0.1667, 0.1124], ["Si", 0.6667, 0.5, 0.1124], ["Si", 0.8333, 0.8333, 0.1124], ["Si", 0.6667, 1.0, 0.1124], ["Si", 0.8333, 0.3333, 0.1124], ["Si", 0.0, 0.6667, 0.1124], ["Si", 0.0, 0.1667, 0.1124], ["C", 0.1667, 0.6667, 0.1265], ["C", 0.3333, 0.0, 0.1265], ["C", 0.1667, 0.1667, 0.1265], ["C", 0.3333, 0.5, 0.1265], ["C", 0.5, 0.8333, 0.1265], ["C", 0.5, 0.3333, 0.1265], ["C", 0.6667, 0.6667, 0.1265], ["C", 0.8333, 0.0, 0.1265], ["C", 0.6667, 0.1667, 0.1265], ["C", 0.8333, 0.5, 0.1265], ["C", 0.0, 0.8333, 0.1265], ["C", 0.0, 0.3333, 0.1265], ["Si", 0.1667, 0.6667, 0.1686], ["Si", 0.3333, 0.0, 0.1686], ["Si", 0.1667, 0.1667, 0.1686], ["Si", 0.3333, 0.5, 0.1686], ["Si", 0.5, 0.8333, 0.1686], ["Si", 0.5, 0.3333, 0.1686], ["Si", 0.6667, 0.6667, 0.1686], ["Si", 0.8333, 0.0, 0.1686], ["Si", 0.6667, 0.1667, 0.1686], ["Si", 0.8333, 0.5, 0.1686], ["Si", 0.0, 0.8333, 0.1686], ["Si", 0.0, 0.3333, 0.1686], ["C", 1.0, 0.5, 0.1825], ["C", 0.1667, 0.8333, 0.1825], ["C", 0.0, 0.0, 0.1825], ["C", 0.1667, 0.3333, 0.1825], ["C", 0.3333, 0.6667, 0.1825], ["C", 0.3333, 0.1667, 0.1825], ["C", 0.5, 0.5, 0.1825], ["C", 0.6667, 0.8333, 0.1825], ["C", 0.5, 1.0, 0.1825], ["C", 0.6667, 0.3333, 0.1825], ["C", 0.8333, 0.6667, 0.1825], ["C", 0.8333, 0.1667, 0.1825], ["Si", 1.0, 0.5, 0.2248], ["Si", 0.1667, 0.8333, 0.2248], ["Si", 0.0, 0.0, 0.2248], ["Si", 0.1667, 0.3333, 0.2248], ["Si", 0.3333, 0.6667, 0.2248], ["Si", 0.3333, 0.1667, 0.2248], ["Si", 0.5, 0.5, 0.2248], ["Si", 0.6667, 0.8333, 0.2248], ["Si", 0.5, 1.0, 0.2248], ["Si", 0.6667, 0.3333, 0.2248], ["Si", 0.8333, 0.6667, 0.2248], ["Si", 0.8333, 0.1667, 0.2248], ["C", 0.1667, 0.6667, 0.2389], ["C", 0.3333, 0.0, 0.2389], ["C", 0.1667, 0.1667, 0.2389], ["C", 0.3333, 0.5, 0.2389], ["C", 0.5, 0.8333, 0.2389], ["C", 0.5, 0.3333, 0.2389], ["C", 0.6667, 0.6667, 0.2389], ["C", 0.8333, 0.0, 0.2389], ["C", 0.6667, 0.1667, 0.2389], ["C", 0.8333, 0.5, 0.2389], ["C", 0.0, 0.8333, 0.2389], ["C", 0.0, 0.3333, 0.2389], ["H", 0.1667, 0.6667, 0.2628], ["H", 0.3333, 0.0, 0.2628], ["H", 0.1667, 0.1667, 0.2628], ["H", 0.3333, 0.5, 0.2628], ["H", 0.5, 0.8333, 0.2628], ["H", 0.5, 0.3333, 0.2628], ["H", 0.6667, 0.6667, 0.2628], ["H", 0.8333, 0.0, 0.2628], ["H", 0.6667, 0.1667, 0.2628], ["H", 0.8333, 0.5, 0.2628], ["H", 0.0, 0.8333, 0.2628], ["H", 0.0, 0.3333, 0.2628], ["O", 0.3488, 0.6712, 0.6472], ["Y", 0.3146, 0.4255, 0.7989], ["O", 0.8324, 0.1661, 0.6477], ["Y", 0.5246, 0.8266, 0.6794], ["O", 0.2689, 0.7168, 0.8576], ["Ga", 0.3193, 0.501, 0.6653], ["O", 0.8925, 0.1903, 0.9031], ["O", 0.4839, 0.1067, 0.7045], ["O", 0.5184, 0.997, 0.9635], ["O", 0.6018, 0.4699, 0.9183], ["O", 0.1929, 0.3941, 0.7577], ["O", 0.2185, 0.8031, 0.71], ["Y", 0.6374, 0.4981, 0.6816], ["O", 0.3583, 0.2696, 0.7687], ["O", 0.1608, 0.836, 0.6498], ["O", 0.1439, 0.1453, 0.9052], ["Y", 0.9514, 0.4317, 0.8036], ["Y", 0.0224, 0.6525, 0.6834], ["O", 0.7814, 0.3456, 0.7656], ["O", 0.4808, 0.4374, 0.7227], ["O", 0.1779, 0.8534, 0.9599], ["Y", 0.8672, 0.874, 0.7379], ["O", 0.8232, 0.9794, 0.7001], ["O", 0.4966, 0.0921, 0.7762], ["O", 0.1641, 0.1699, 0.709], ["Y", 0.8388, 0.0125, 0.8224], ["O", 0.8026, 0.1954, 0.8168], ["O", 0.2862, 0.1896, 0.8269], ["Ga", 0.8754, 0.5622, 0.8773], ["O", 0.0176, 0.742, 0.8868], ["O", 0.429, 0.6358, 0.7725], ["O", 0.1413, 0.4193, 0.8281], ["O", 0.6561, 0.3319, 0.6495], ["Y", 0.6247, 0.0649, 0.7386], ["Y", 0.2762, 0.0563, 0.7879], ["Ga", 0.8695, 0.3936, 0.7281], ["O", 0.3457, 0.1689, 0.9609], ["O", 0.4829, 0.4956, 0.9657], ["O", 0.8217, 0.6647, 0.6503], ["Y", 0.0098, 0.3686, 0.9355], ["O", 0.83, 0.8943, 0.9119], ["Ga", 0.5246, 0.1549, 0.6659], ["Y", 0.3786, 0.0026, 0.9292], ["O", 0.6554, 0.8135, 0.963], ["O", 0.4517, 0.8551, 0.908], ["O", 0.0038, 0.505, 0.6487], ["O", 0.476, 0.4902, 0.6482], ["Y", 0.5134, 0.8114, 0.8594], ["O", 0.426, 0.5701, 0.8536], ["Ga", 0.6366, 0.6391, 0.9445], ["Y", 0.3222, 0.3199, 0.9333], ["Y", 0.6308, 0.4369, 0.7605], ["O", 0.8075, 0.2142, 0.7131], ["O", 0.8378, 0.1733, 0.963], ["Y", 0.6955, 0.9989, 0.932], ["O", 0.6922, 0.7712, 0.8205], ["O", 0.3597, 0.5858, 0.702], ["O", 0.217, 0.5011, 0.9038], ["Ga", 0.4785, 0.2947, 0.8396], ["O", 0.4106, 0.3181, 0.8767], ["O", 0.8978, 0.4546, 0.8486], ["O", 0.1654, 0.3405, 0.6496], ["O", 0.6657, 0.3306, 0.9657], ["Ga", 0.9459, 0.059, 0.891], ["O", 0.5618, 0.1833, 0.8405], ["O", 0.5177, 0.8308, 0.729], ["O", 0.6579, 0.7036, 0.6966], ["O", 0.7593, 0.9667, 0.7711], ["O", 0.9962, 0.0025, 0.6498], ["Ga", 0.3663, 0.6701, 0.9238], ["O", 0.5469, 0.9037, 0.8134], ["Ga", 0.2121, 0.1262, 0.8672], ["O", 0.1521, 0.8662, 0.8216], ["O", 0.5085, 0.9918, 0.6478], ["Ga", 0.2287, 0.5259, 0.8616], ["Ga", 0.0342, 0.7507, 0.7903], ["O", 0.0548, 0.9086, 0.7684], ["Y", 0.2424, 0.6463, 0.739], ["O", 0.9947, 0.5125, 0.9641], ["Ga", 0.1762, 0.8232, 0.8605], ["Ga", 0.838, 0.849, 0.672], ["Y", 0.9691, 0.1972, 0.6842], ["Ga", 0.5999, 0.7937, 0.7851], ["O", 0.847, 0.4267, 0.9063], ["O", 0.5504, 0.442, 0.8104], ["O", 0.6807, 0.6739, 0.7578], ["Y", 0.9896, 0.8464, 0.9337], ["O", 0.8489, 0.6031, 0.7995], ["O", 0.1701, 0.3368, 0.9627], ["O", 0.7814, 0.4984, 0.7157], ["O", 0.2712, 0.9965, 0.8813], ["O", 0.9728, 0.8318, 0.6988], ["Y", 0.7594, 0.2307, 0.8702], ["Ga", 0.2793, 0.312, 0.7349], ["Ga", 0.5339, 0.522, 0.8826], ["O", 0.3532, 0.1537, 0.6504], ["O", 0.5981, 0.1648, 0.9097], ["Ga", 0.603, 0.0979, 0.8086], ["O", 0.3244, 0.659, 0.9625], ["O", 0.7103, 0.5702, 0.863], ["Y", 0.2084, 0.9933, 0.6887], ["O", 0.017, 0.057, 0.853], ["O", 0.0513, 0.4967, 0.7133], ["O", 0.7233, 0.0035, 0.8642], ["O", 0.102, 0.6329, 0.7773], ["Ga", 0.5267, 0.6404, 0.7299], ["O", 0.0044, 0.0037, 0.9633], ["Ga", 0.7146, 0.6139, 0.8228], ["O", 0.6804, 0.836, 0.6467], ["O", 0.5249, 0.6496, 0.9111], ["O", 0.8156, 0.6717, 0.9617], ["Ga", 0.6738, 0.3481, 0.927]]}, "definitions": "The barrier for holes is the channel's valence edge less the insulator's, and that for electrons is the insulator's conduction edge less the channel's. By our own rule, the glass's valence edge passes over one filled level for every 20 anions, which in oxides usually puts it 0.2 to 0.7 eV under the highest, and with nitrogen can put it further. Its conduction edge passes over up to as many empty levels that are spread over fewer than ten atoms.", "run_times": ["r²SCAN and HSE06 on the channel's crystal (8 atoms): 8 s on 16 vCPUs (Intel Xeon).", "melt, quench and vibrations of the glass with PET-MAD, 6 runs (110 atoms): 2,255 to 2,352 s each on 4 vCPUs (AMD EPYC).", "r²SCAN relaxation of the glass in the DFT code, 6 runs (110 atoms): 158 to 882 s each on 16 vCPUs (AMD EPYC, Intel Xeon).", "levels of the glass in the DFT code, once with HSE06 and twice with dielectric-dependent PBE0, 6 runs (110 atoms): 280 to 1,529 s each on 16 vCPUs (AMD EPYC, Intel Xeon).", "melt and quench of the insulator on the channel with PET-MAD, 10 runs (280 atoms): 622 to 1,478 s each on 16 vCPUs (AMD EPYC, Intel Xeon).", "r²SCAN relaxation of the stack in the DFT code, 10 runs (376 atoms): 293 to 908 s each on 16 vCPUs (AMD EPYC, Intel Xeon)."]}